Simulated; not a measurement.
{"formula": "Ca6AuN3Br2", "space_group": "P-3m1", "property": "Bader charges", "method": {"name": "r²SCAN, with Bader's analysis of the density", "program": "our DFT code", "known_error": "In our tests on over 100 crystals, our DFT code's and VASP's mean charges of an element differed by 0.01 e in the median, and by about 0.3 e at most, in perchlorates, where our DFT code's match a calculation with all the electrons."}, "notes": ["A Bader charge is not an oxidation state: in a salt it's usually smaller, and in an alloy it also counts how the atoms share the space.", "Our own script averages the atoms' charges, and gives any maximum of the density on a bond between two like atoms of a non-metal or metalloid to those atoms.", "The values leave out spin–orbit coupling.", "The remaining notes are on the crystal's structure and ground state.", "In our tests on compounds of Rh, Ir, Pd, Pt or Au with oxygen or a halogen, the gap in r²SCAN was typically 30 to 50% narrower than HSE06's, which may itself be too wide."], "structure": {"cell": {"a": 3.682, "c": 20.748}, "sites": [["Ca", "2c", 0, 0, 0.2271], ["Ca", "2d", "1/3", "2/3", 0.1095], ["Ca", "2d", "1/3", "2/3", 0.5586], ["Au", "1a", 0, 0, 0], ["N", "1b", 0, 0, 0.5], ["N", "2d", "1/3", "2/3", 0.8309], ["Br", "2d", "1/3", "2/3", 0.3343]], "relaxed_in": "r²SCAN", "starting_structure": "a calculated one, made by putting other elements into a structure from the Materials Project or the Crystallography Open Database and relaxing it with the learned potential PET-OMat"}, "values": {"mean_charges_e": {"Ca": 1.43, "Au": -0.86, "N": -2.02, "Br": -0.84}, "mean_basin_volumes_Å3": {"Ca": 13.3, "Au": 34.4, "N": 21.4, "Br": 32.7}}, "ground_state": {"method": "r²SCAN", "program": "our DFT code", "energy_above_hull_meV_per_atom": 7, "magnetic_order": "none"}, "run_times": {"this_property": ["Our DFT code, r²SCAN single point with Bader charges (12 atoms, 200 k-points): 13 s on 4 vCPUs (AMD EPYC)."]}}